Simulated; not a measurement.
{"formula": "Sr2AgIn3Ga4", "space_group": "P-4m2", "property": "Bader charges", "method": {"name": "r²SCAN, with Bader's analysis of the density", "program": "our DFT code", "known_error": "In our tests on over 100 crystals, our DFT code's and VASP's mean charges of an element differed by 0.01 e in the median, and by about 0.3 e at most, in perchlorates, where our DFT code's match a calculation with all the electrons."}, "notes": ["Sites are numbered by element in the order of the structure's list, and are given only where an element's atoms differ by 0.05 e or more.", "A Bader charge is not an oxidation state: in a salt it's usually smaller, and in an alloy it also counts how the atoms share the space.", "Our own script averages the atoms' charges, and gives any maximum of the density on a bond between two like atoms of a non-metal or metalloid to those atoms.", "Electrons between the atoms, as in an electride, count as an atom's unless the density has a maximum there."], "structure": {"cell": {"a": 4.557, "c": 11.562}, "sites": [["Sr", "2g", 0, 0.5, 0.2461], ["Ag", "1a", 0, 0, 0], ["In", "1b", 0.5, 0.5, 0], ["In", "2g", 0, 0.5, 0.6367], ["Ga", "1c", 0.5, 0.5, 0.5], ["Ga", "1d", 0, 0, 0.5], ["Ga", "2g", 0, 0.5, 0.8677]], "relaxed_in": "r²SCAN", "starting_structure": "a calculated one from the Alexandria database"}, "values": {"mean_charges_e": {"Sr": 1.39, "Ag": -0.5, "In": -0.26, "Ga": -0.37}, "charges_of_unlike_sites_e": {"In1": -0.05, "In2": -0.37, "Ga1": -0.3, "Ga2": -0.29, "Ga3": -0.45}, "mean_basin_volumes_Å3": {"Sr": 20.7, "Ag": 24.5, "In": 26.9, "Ga": 23.4}}, "ground_state": {"method": "r²SCAN", "program": "our DFT code", "energy_above_hull_meV_per_atom": 48, "magnetic_order": "none"}, "run_times": {"this_property": ["Our DFT code, r²SCAN single point with Bader charges (10 atoms, 384 k-points): 39 s on 4 vCPUs (AMD EPYC)."]}}